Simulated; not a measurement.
{"material": "amorphous SiO₂/largely crystalline HfO₂ with an oxide layer of 50% Gd and 50% Sc, at 3.6×10¹⁴ cations/cm²", "family": "thinner and thicker dipole layers between amorphous silica and largely crystalline hafnia", "design": {"dopant": "Gd", "codopant": "Sc", "share": 50, "cations": 4}, "added_cations_1e14_per_cm2": {"Gd": 1.81, "Sc": 1.81}, "method": "Learned potentials made this structure. NEP89 quenched the two films, and PET-MAD relaxed them, and then, with every mass set to 25 u, melted the middle of the stack at 5000 K, held it at 3200 K for 4.5 ps, cooled it to 1400 K in 9 ps and then to 100 K, and relaxed it. r²SCAN in VASP at 420 eV (PAW, Γ point, dipole correction) then relaxed it for up to 12 steps, towards 0.12 eV/Å. Atoms tagged 0 stayed where the potentials put them, and those tagged 2 moved as one body. A threshold shift is the vacuum step of a blank, which is the same stack with a layer of HfO₂, less this stack's. The learned potential is poor for open 4f shells, so it melted Y in place of Gd, and only the DFT relaxation tells the two apart. There Gd is trivalent, with its 4f electrons held in the core, so their levels are left out of the gap. Our DFT code has no PAW file of Eu, Gd or Yb with 4f in the core, so VASP calculated these cells. The undoped ones are our DFT code's. The blank's layer has as many cations as this one. What HSE06 adds to the blank is taken from a blank with eight. No cell was tested for whether bonds still join the silica to the hafnia.", "check_against_measurements": "At this dose the method failed its check. With La, Al and Y, mean shifts from the blank were 0.165 V off, where predicting no shift gives 0.166, though the three came out in the measured order. From the stack with no layer, which wasn't the check's zero, they were 0.05 V off. The measured values were interpolated or scaled from other doses, and the other elements and quantities are unchecked at this one. Measured with Gd alone, in other stacks: about −0.35 V from a cap of unknown dose, though +0.11 V without the gate's silicon overlayer (Caraveo-Frescas et al., Applied Physics Letters, 2012). Measured with Sc alone, in other stacks: −0.05 V for a whole film of its oxide, with fixed charge taken out (Adachi et al., ECS Transactions 11(4), 157, 2007).", "limits": "There is no silicon channel, gate metal or fixed charge, and the layer was put at the interface by hand. The potentials have no explicit long-range electrostatics. PET-MAD's energies favour large dipoles more than r²SCAN's do, so it probably exaggerates differences between layers. The slab's free faces can set its gap. The melt's height is fixed by an assumed volume for each oxide, which the added thickness mostly repeats.", "note": "This is one small glass. Its step scatters from glass to glass by 0.6 to 1.2 V, depending on the layer, so only the mean of many is a prediction. A state's shares are of its weight inside VASP's PAW spheres, and another division would give other shares.", "zero_of_the_shifts": "The blank only adds HfO₂ to HfO₂, which should shift nothing, yet its vacuum step lies 0.21 ± 0.05 V from that of the stack with no layer, for an unknown cause. So the zero of these shifts is unsure by about that much, and those from the blank were mostly more negative than the measured ones. This layer's mean shift is negative from the blank and positive from the stack with no layer, so the calculation doesn't show which way it moves a threshold.", "threshold_shift_of_all_cells_V": {"mean": -0.132, "standard_error": 0.083, "cells": 128, "mean_from_the_stack_with_no_layer": 0.081}, "r2SCAN": {"vacuum_step_hafnia_less_silica_eV": -0.002, "slab_gap_eV": 3.459, "highest_filled_state_shares": {"O": 0.95, "Si": 0.0, "Hf": 0.05, "Gd": 0.0, "Sc": 0.0}, "lowest_empty_state_shares": {"O": 0.13, "Si": 0.04, "Hf": 0.01, "Gd": 0.78, "Sc": 0.04}, "threshold_shift_V": -0.984, "largest_force_left_eV_per_angstrom": 0.079, "dopants": {"Gd": {"effective_coordination_number": 5.21, "oxygen_bond_angstrom": 2.34, "share_of_its_oxygens_on_Si": 0.75, "share_of_its_oxygens_on_Hf": 0.33}, "Sc": {"effective_coordination_number": 4.23, "oxygen_bond_angstrom": 2.054, "share_of_its_oxygens_on_Si": 0.7, "share_of_its_oxygens_on_Hf": 0.3}}, "Si_O_Si_bridges": 43, "oxygens_on_one_Si": 10, "O_O_bonds": 0}, "structure_from_the_learned_potentials": {"cell_angstrom": [10.5, 10.5, 28.0], "elements": "O O Si O O O O O O Si Si O Si Si Si O O O Si O O O Si O O O Si Si O O Si O O O Si O Si O O Si O O O O O Si O Si O Si Si O O Si Si Si O O O O O Si O O O O Si Si O O O O Hf Hf O Hf O O Hf O Hf O O Hf Hf O Hf O Hf O O O O O O Hf O O O O O Hf O Hf O O Hf Hf O O Hf O O O O O O O O O Hf O O O O Hf O O Hf Hf Hf O O Hf O Hf Hf O O O O O Hf O O O Gd O O Sc Gd Sc O O", "tags": "1000010001111101010001000001111010010001110111011001110010010001001010101112121211112221212222111111221111212121222121221211221211112222222211221111111111", "positions_angstrom": [[5.27, 4.377, 10.409], [2.27, 1.735, 8.617], [4.449, 5.534, 6.42], [8.019, 7.15, 5.427], [8.524, 3.012, 6.652], [8.835, 3.906, 11.472], [5.318, 6.712, 5.679], [0.569, 9.319, 8.867], [6.514, 10.289, 7.917], [2.792, 0.758, 9.837], [1.705, 10.388, 12.454], [5.816, 8.784, 9.969], [8.45, 2.708, 15.126], [9.513, 0.273, 13.7], [6.81, 8.898, 8.735], [6.711, 4.565, 12.768], [5.598, 1.404, 6.054], [8.361, 9.011, 9.389], [6.651, 0.181, 6.319], [6.735, 7.722, 7.625], [9.37, 0.597, 8.071], [8.207, 0.698, 12.815], [8.494, 4.187, 7.764], [1.124, 5.967, 8.543], [9.398, 8.479, 7.118], [2.342, 7.92, 7.396], [1.857, 1.486, 7.03], [9.825, 4.246, 10.271], [3.895, 1.477, 10.786], [1.516, 8.795, 12.702], [8.357, 4.732, 12.824], [7.057, 4.287, 8.465], [4.336, 5.492, 12.747], [2.818, 5.676, 6.326], [5.484, 4.293, 8.809], [6.783, 9.887, 14.664], [4.62, 2.615, 6.552], [8.17, 0.663, 5.882], [8.886, 5.684, 7.348], [5.817, 8.158, 11.467], [0.417, 0.668, 13.054], [6.284, 6.613, 11.249], [1.88, 10.378, 6.798], [3.057, 0.489, 13.093], [6.849, 2.489, 15.213], [1.038, 5.781, 10.141], [4.791, 5.529, 8.015], [6.837, 10.342, 13.125], [4.436, 8.303, 12.216], [1.972, 9.331, 8.031], [1.638, 6.504, 7.076], [8.853, 3.816, 14.046], [7.043, 8.859, 12.341], [5.568, 5.247, 11.754], [9.27, 1.555, 6.748], [6.573, 7.714, 6.005], [0.952, 4.172, 10.498], [0.367, 1.914, 6.471], [4.869, 4.063, 5.82], [5.627, 0.61, 12.456], [4.868, 2.918, 8.154], [9.285, 6.987, 6.466], [3.149, 9.836, 9.023], [9.856, 5.962, 10.301], [9.59, 3.572, 8.792], [6.321, 9.27, 5.533], [4.225, 1.431, 12.426], [9.541, 9.507, 8.374], [1.627, 0.302, 10.877], [3.066, 2.214, 6.232], [1.631, 6.694, 11.299], [0.346, 6.641, 6.074], [4.774, 4.146, 18.379], [8.345, 4.177, 18.436], [10.069, 0.287, 18.897], [3.041, 0.564, 21.036], [6.454, 0.276, 18.87], [8.291, 9.655, 20.557], [4.762, 9.292, 18.423], [6.54, 7.25, 22.57], [10.17, 1.551, 17.288], [9.445, 9.133, 13.798], [10.061, 5.54, 18.95], [6.329, 1.409, 17.04], [10.041, 5.811, 21.047], [3.037, 4.437, 22.52], [8.294, 3.146, 22.143], [1.163, 8.024, 16.835], [4.792, 8.398, 22.141], [6.616, 8.261, 18.536], [1.292, 6.927, 20.754], [4.79, 1.682, 20.75], [4.791, 6.929, 20.752], [3.039, 9.687, 22.504], [8.332, 5.632, 17.071], [8.243, 9.479, 18.406], [10.063, 2.992, 18.751], [1.357, 2.752, 16.908], [4.678, 0.222, 16.947], [9.42, 1.344, 14.974], [10.039, 7.249, 22.57], [3.041, 5.81, 21.047], [2.97, 8.265, 18.587], [1.333, 4.171, 18.43], [3.016, 0.279, 18.921], [6.619, 2.983, 18.276], [6.54, 5.814, 21.044], [2.994, 1.54, 17.321], [10.045, 1.997, 22.563], [6.616, 6.572, 15.073], [8.291, 8.401, 22.142], [1.161, 5.535, 16.96], [8.296, 4.406, 20.564], [1.295, 1.681, 20.745], [1.286, 9.653, 20.556], [8.235, 0.545, 17.095], [6.543, 9.693, 22.513], [4.872, 5.306, 16.724], [4.796, 9.654, 20.558], [10.046, 4.439, 22.521], [1.276, 9.371, 18.423], [3.041, 1.994, 22.57], [6.472, 5.472, 18.869], [8.395, 8.135, 16.599], [4.786, 4.403, 20.564], [4.79, 3.146, 22.145], [9.954, 8.279, 18.72], [6.541, 4.44, 22.515], [2.902, 6.855, 16.906], [6.458, 6.718, 17.092], [10.038, 6.827, 17.34], [3.097, 5.514, 18.748], [8.29, 6.93, 20.753], [10.043, 0.562, 21.037], [6.541, 2.0, 22.566], [1.291, 8.397, 22.141], [6.541, 0.564, 21.038], [3.043, 7.247, 22.573], [10.04, 9.691, 22.512], [8.292, 1.681, 20.75], [1.308, 0.275, 16.941], [3.087, 2.972, 18.749], [1.294, 3.146, 22.143], [1.291, 4.402, 20.562], [8.917, 6.248, 13.011], [4.748, 7.877, 16.926], [5.172, 4.2, 14.678], [8.921, 3.129, 16.606], [4.366, 2.767, 13.276], [3.061, 7.163, 13.019], [10.141, 7.747, 12.048], [7.745, 8.105, 14.656], [2.968, 6.767, 14.907], [4.584, 2.746, 16.65]]}, "structure_after_r2SCAN": {"cell_angstrom": [10.5, 10.5, 28.0], "elements": "O O Si O O O O O O Si Si O Si Si Si O O O Si O O O Si O O O Si Si O O Si O O O Si O Si O O Si O O O O O Si O Si O Si Si O O Si Si Si O O O O O Si O O O O Si Si O O O O Hf Hf O Hf O O Hf O Hf O O Hf Hf O Hf O Hf O O O O O O Hf O O O O O Hf O Hf O O Hf Hf O O Hf O O O O O O O O O Hf O O O O Hf O O Hf Hf Hf O O Hf O Hf Hf O O O O O Hf O O O Gd O O Sc Gd Sc O O", "tags": "1000010001111101010001000001111010010001110111011001110010010001001010101112121211112221212222111111221111212121222121221211221211112222222211221111111111", "positions_angstrom": [[5.199, 4.301, 10.378], [2.27, 1.735, 8.617], [4.449, 5.534, 6.42], [8.019, 7.15, 5.427], [8.524, 3.012, 6.652], [8.798, 3.838, 11.46], [5.318, 6.712, 5.679], [0.569, 9.319, 8.867], [6.514, 10.289, 7.917], [2.754, 0.741, 9.83], [1.598, 10.326, 12.4], [5.774, 8.76, 9.923], [8.224, 2.528, 15.017], [9.378, 0.132, 13.629], [6.81, 8.898, 8.735], [6.61, 4.484, 12.676], [5.598, 1.404, 6.054], [8.358, 9.005, 9.39], [6.651, 0.181, 6.319], [6.735, 7.722, 7.625], [9.37, 0.597, 8.071], [8.081, 0.557, 12.732], [8.494, 4.187, 7.764], [1.124, 5.967, 8.543], [9.398, 8.479, 7.118], [2.342, 7.92, 7.396], [1.857, 1.486, 7.03], [9.802, 4.194, 10.286], [3.857, 1.438, 10.759], [1.406, 8.735, 12.631], [8.241, 4.628, 12.803], [7.057, 4.287, 8.465], [4.232, 5.446, 12.641], [2.818, 5.676, 6.326], [5.484, 4.293, 8.809], [6.615, 9.735, 14.605], [4.62, 2.615, 6.552], [8.17, 0.663, 5.882], [8.886, 5.684, 7.348], [5.709, 8.086, 11.396], [0.273, 0.558, 12.98], [6.193, 6.55, 11.151], [1.88, 10.378, 6.798], [2.946, 0.413, 13.047], [6.633, 2.279, 15.042], [1.019, 5.726, 10.128], [4.791, 5.529, 8.015], [6.708, 10.229, 13.084], [4.322, 8.237, 12.122], [1.972, 9.331, 8.031], [1.638, 6.504, 7.076], [8.697, 3.682, 14.009], [6.93, 8.747, 12.294], [5.485, 5.195, 11.694], [9.27, 1.555, 6.748], [6.573, 7.714, 6.005], [0.932, 4.122, 10.498], [0.367, 1.914, 6.471], [4.869, 4.063, 5.82], [5.508, 0.513, 12.428], [4.868, 2.918, 8.154], [9.285, 6.987, 6.466], [3.149, 9.836, 9.023], [9.829, 5.901, 10.291], [9.59, 3.572, 8.792], [6.321, 9.27, 5.533], [4.124, 1.354, 12.393], [9.541, 9.507, 8.374], [1.558, 0.297, 10.836], [3.066, 2.214, 6.232], [1.598, 6.636, 11.278], [0.346, 6.641, 6.074], [4.486, 3.837, 18.207], [8.054, 3.913, 18.253], [9.774, -0.033, 18.692], [2.738, 0.245, 20.813], [6.141, -0.006, 18.638], [7.988, 9.337, 20.334], [4.462, 9.042, 18.216], [6.236, 6.932, 22.348], [9.888, 1.286, 17.144], [9.296, 9.001, 13.745], [9.763, 5.236, 18.73], [6.039, 1.141, 16.835], [9.737, 5.493, 20.824], [2.734, 4.119, 22.298], [7.991, 2.828, 21.921], [0.875, 7.737, 16.644], [4.489, 8.08, 21.918], [6.331, 7.998, 18.354], [0.989, 6.609, 20.532], [4.486, 1.364, 20.528], [4.488, 6.611, 20.53], [2.735, 9.369, 22.281], [8.02, 5.391, 16.889], [7.966, 9.208, 18.202], [9.783, 2.696, 18.602], [1.066, 2.477, 16.728], [4.383, -0.038, 16.732], [9.241, 1.192, 14.888], [9.736, 6.931, 22.347], [2.738, 5.492, 20.824], [2.671, 7.983, 18.389], [1.031, 3.875, 18.233], [2.727, -0.019, 18.702], [6.338, 2.716, 18.069], [6.237, 5.495, 20.822], [2.705, 1.271, 17.134], [9.741, 1.678, 22.341], [6.32, 6.354, 14.922], [7.988, 8.083, 21.919], [0.877, 5.259, 16.779], [7.993, 4.087, 20.342], [0.992, 1.363, 20.522], [0.983, 9.335, 20.334], [7.959, 0.309, 16.932], [6.24, 9.375, 22.29], [4.584, 5.086, 16.623], [4.493, 9.336, 20.335], [9.742, 4.121, 22.299], [0.974, 9.08, 18.214], [2.738, 1.675, 22.348], [6.185, 5.187, 18.682], [8.126, 7.898, 16.434], [4.483, 4.085, 20.342], [4.487, 2.828, 21.923], [9.661, 7.98, 18.52], [6.238, 4.122, 22.292], [2.619, 6.573, 16.797], [6.162, 6.474, 16.975], [9.753, 6.54, 17.156], [2.792, 5.218, 18.56], [7.986, 6.612, 20.53], [9.74, 0.244, 20.815], [6.238, 1.681, 22.344], [0.988, 8.079, 21.919], [6.238, 0.246, 20.816], [2.74, 6.929, 22.35], [9.737, 9.373, 22.29], [7.989, 1.363, 20.528], [1.013, 0.006, 16.761], [2.789, 2.683, 18.558], [0.99, 2.828, 21.92], [0.988, 4.084, 20.339], [8.768, 6.154, 13.01], [4.459, 7.622, 16.762], [4.958, 4.18, 14.578], [8.661, 2.912, 16.506], [4.21, 2.717, 13.174], [2.941, 7.076, 12.959], [10.012, 7.683, 12.022], [7.507, 7.878, 14.527], [2.757, 6.476, 14.785], [4.311, 2.488, 16.498]]}, "run_times": ["melt and quench of 2 cells with the learned potential PET-MAD, 64 runs (154 atoms): 2,725 to 5,747 s each on 4 vCPUs (AMD EPYC, Intel Xeon).", "r²SCAN relaxation in VASP, 128 runs (154 atoms): 889 to 4,118 s each on 16 vCPUs (AMD EPYC, Intel Xeon).", "HSE06 single point in VASP, 4 runs (154 atoms): 1,072 to 1,148 s each on 16 vCPUs (AMD EPYC, Intel Xeon)."]}